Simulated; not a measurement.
{"formula": "LiAgZnF4", "space_group": "Imma", "property": "Bader charges", "method": {"name": "r²SCAN, with Bader's analysis of the density", "program": "our DFT code", "known_error": "In our tests on over 100 crystals, our DFT code's and VASP's mean charges of an element differed by 0.01 e in the median, and by about 0.3 e at most, in perchlorates, where our DFT code's match a calculation with all the electrons."}, "notes": ["A Bader charge is not an oxidation state: in a salt it's usually smaller, and in an alloy it also counts how the atoms share the space.", "Our own script averages the atoms' charges, and gives any maximum of the density on a bond between two like atoms of a non-metal or metalloid to those atoms.", "The remaining notes are on the crystal's structure and ground state.", "r²SCAN puts Cu's and Ag's filled d levels too high, so such a compound's gap is typically 1 to 2 eV too narrow, and can close."], "structure": {"cell": {"a": 5.768, "b": 6.457, "c": 9.506}, "sites": [["Li", "4c", 0.25, 0.25, 0.25], ["Ag", "4e", 0, 0.25, 0.674], ["Zn", "4a", 0, 0, 0], ["F", "8h", 0, 0.0499, 0.2087], ["F", "8i", 0.2246, 0.25, 0.0045]], "relaxed_in": "r²SCAN", "starting_structure": "a calculated one from the Alexandria database"}, "values": {"mean_charges_e": {"Li": 0.92, "Ag": 0.74, "Zn": 1.5, "F": -0.79}, "mean_basin_volumes_Å3": {"Li": 3.2, "Ag": 20.3, "Zn": 9.0, "F": 14.0}}, "ground_state": {"method": "r²SCAN", "program": "our DFT code", "energy_above_hull_meV_per_atom": 63, "magnetic_order": "none"}, "run_times": {"this_property": ["Our DFT code, r²SCAN single point with Bader charges (14 atoms, 240 k-points): 27 s on 4 vCPUs (Intel Xeon)."]}}